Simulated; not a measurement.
{"formula": "C0.931Si0.069", "space_group": "Fd-3m", "property": "random alloy", "of": {"alloy": "C1-xSix", "x": 0.069}, "method": {"name": "r²SCAN on a special quasirandom cell of 130 atoms, at 0 K and without the entropy of mixing; the gap is HSE06's without spin–orbit coupling, self-consistent on one k-point, plus what a dense mesh adds in the end members, and with degenerate band edges averaged", "program": "The DFT code, and icet 4.0 for the arrangement", "known_error": "In our tests on 14 alloys of tetrahedral semiconductors, the gap (with spin–orbit coupling, where that was calculated) was on average 0.2 eV narrower than the measured one (mostly at low temperature)."}, "notes": ["The cell holds only 9 Si atoms, so it is a rough stand-in for a random alloy.", "The distances are means over each shared site's 4 nearest atoms.", "Coordinates of k are in the reciprocal axes of the conventional cell."], "structure": {"origin_choice": 2, "cell": {"a": 3.689}, "sites": [[{"C": 0.931, "Si": 0.069}, "8a", 0.125, 0.125, 0.125]], "relaxed_in": "r²SCAN", "starting_structure": "one between the relaxed C and Si, both begun in the structure of C, which is a measured one from the Crystallography Open Database"}, "values": {"band_gap_eV": 4.08, "band_gap_with_spin_orbit_eV": 4.08, "gap_type": null, "bowing_at_this_x_eV": null, "end_members_gaps_in_this_structure_eV": {"C": 5.3, "Si": 1.14}, "mixing_energy_meV_per_atom": 242.2, "interaction_parameter_eV_per_shared_site": 3.758, "formation_energy_eV_per_atom": 0.347, "density_g_per_cm3": 3.47, "volume_Å3_per_atom": 6.28, "volume_above_vegards_law_percent": -0.1, "mean_nearest_neighbour_distances_Å": {"C–C": 1.57, "C–Si": 1.77, "Si–Si": 2.02}}, "ground_state": {"method": "r²SCAN", "program": "dft", "energy_above_hull_meV_per_atom": 389}, "notes_on_the_results": {"notes": ["The conduction bottom has only 49% of its weight near k = (0.86, 0, 0). So the gap is neither direct nor indirect, and may be that of an impurity level within C's gap.", "The bowing has no value, since a band edge is unlike the end members'. Taken as they stand, the gaps would give 16.32 eV.", "That figure is of the gap from Γ to near k = (0.86, 0, 0), which is 5.42 eV in C and 1.14 in Si.", "Among measured and predicted phases the hull is of C in its lowest form and SiC (P6_3mc), and lies 147 meV per atom below the end members in this structure, from which the mixing energy is taken.", "The structure is the supercell's average, in C's symmetry, and the atoms lie up to 0.30 Å from its sites. A learned potential took the relaxation's first steps, and DFT finished it.", "The formation energy is relative to graphite and diamond Si."]}, "run_times": {"this_property": ["r²SCAN single point, 2 runs (2 atoms): 4 s (15×15×15 k-mesh) and 5 s (9×9×9 k-mesh, spin-polarised) on 4 vCPUs (Intel Xeon).", "r²SCAN relaxation (2 atoms, 9×9×9 k-mesh, 6 steps): 5 s on 4 vCPUs (Intel Xeon Platinum 8488C).", "r²SCAN single point with band energies, 2 runs (2 atoms, 9×9×9 k-mesh): 2 s (bands at 146 k-points) and 3 s (bands at 8 k-points) on 4 vCPUs (AMD EPYC 9R45).", "The learned potential PET-MAD, first guess at the structure, which DFT may not use (2 atoms): 17 s on 4 vCPUs (AMD EPYC).", "r²SCAN single point, 4 runs (2 atoms): from 4 s (6×6×6 k-mesh, spin-polarised) to 9 s (520 k-points) on 4 vCPUs (Intel Xeon), summing to 23 s.", "r²SCAN relaxation (2 atoms, 432 k-points, 2 steps): 3 s on 4 vCPUs (Intel Xeon).", "r²SCAN relaxation (130 atoms, 2×2×2 k-mesh, 5 steps): 28 s on 16 vCPUs (Intel Xeon).", "r²SCAN single point with band energies, 4 runs (2 atoms): from 3 s (8×8×8 k-mesh, bands at 8 k-points) to 6 s (8×8×8 k-mesh, bands at 109 k-points) on 4 vCPUs (Intel Xeon), summing to 19 s.", "r²SCAN single point with band energies (130 atoms, 1 k-point, bands at 19 k-points): 63 s on 16 vCPUs (Intel Xeon).", "The learned potential PET-MAD, relaxations of the shaken end members, with the choice of their supercell (130 atoms): 48 s on 4 vCPUs (Intel Xeon).", "HSE06 single point with band energies, 4 runs (2 atoms, bands at 5 k-points): from 3 s (432 k-points) to 10 s (65 k-points) on 16 vCPUs, summing to 19 s.", "icet and the learned potential PET-MAD, search for a special quasirandom structure, and its relaxation to start DFT from (130 atoms): 36 s on 4 vCPUs (Intel Xeon).", "r²SCAN+SOC single point with band energies, 2 runs (2 atoms, 65 k-points, bands at 5 k-points): 5 to 8 s each on 4 vCPUs (Intel Xeon).", "HSE06 single point with unfolded bands (130 atoms, 1 k-point, bands at 4 k-points): 3.2 min on 16 vCPUs (AMD EPYC).", "Together these used 92 vCPU-minutes.", "Its runs, timed or not, include those on its pure end members."]}}